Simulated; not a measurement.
{"formula": "Fr2RbCoF6", "space_group": "Immm", "property": "effective masses", "method": {"name": "r²SCAN+U without spin–orbit coupling or phonons, as the bare bands' conductivity masses, averaged over each edge's carriers at 300 K", "program": "The DFT code and BoltzTraP2 26.3.1"}, "notes": ["A carrier's mass is the harmonic mean over directions.", "The distance to the next band is the least at one k-point, among the states within 0.1 eV of the edge.", "The masses are averaged over magnetic domains.", "Spin–orbit coupling on its heavy atoms can change the masses markedly.", "The moments are held in their order, which a real crystal may have lost at 300 K. Another order, even of nearly the same energy, can halve or double a heavy mass.", "Values are capped at 50 mₑ. A heavier mass is only rough, and the interpolation's noise can make it far too light.", "These masses can depend strongly on the U, and with the same U two codes differed by a quarter in one of our tests. Real carriers in such a crystal may hop as small polarons, which are left out.", "The remaining notes are on the crystal's structure and ground state.", "Nearly all the compounds of Fr from which the hull is built are copies of like elements' compounds, so a missing competing phase is likelier than usual.", "In our tests on five chlorides and bromides, the gap in r²SCAN with a U was up to 1.5 eV too narrow. We have tested no fluoride, whose gap may be several eV too narrow.", "r²SCAN+U can choose the wrong magnetic order, or give one to a crystal that really has none.", "With a U, an order of the d orbitals can distort a crystal far more than it really does."], "caution": "Some of these results are doubtful; see the notes after them.", "values": {"electron_mass_mₑ": "over 50", "electron_masses_by_direction_mₑ": {"along a": "over 50", "along c": "over 50", "along b": "over 50"}, "electron_density_of_states_mass_mₑ": 19, "effective_density_of_conduction_states_at_300_K_per_cm3": 2.1e+21, "distance_to_the_next_conduction_band_of_its_spin_eV": 0.19, "hole_mass_mₑ": 11, "hole_masses_by_direction_mₑ": {"along a": 4.1, "along c": 41, "along b": "over 50"}, "hole_density_of_states_mass_mₑ": 8.8, "effective_density_of_valence_states_at_300_K_per_cm3": 6.6e+20, "distance_to_the_next_valence_band_of_its_spin_eV": 0.07}, "structure": {"cell": {"a": 6.514, "b": 6.555, "c": 9.312}, "sites": [["Fr", "4i", 0, 0, 0.2507], ["Rb", "2b", 0, 0.5, 0.5], ["Co", "2d", 0.5, 0, 0.5], ["F", "4j", 0.5, 0, 0.2901], ["F", "8n", 0.2049, 0.2902, 0]], "relaxed_in": "r²SCAN+U (U = 2.3 eV on Co)", "starting_structure": "a guess, made by putting other elements into another crystal's structure, with its cell estimated from like compounds, by learned potentials and a fit to DFT's volumes"}, "ground_state": {"method": "r²SCAN+U", "program": "dft", "energy_above_hull_meV_per_atom": 0, "magnetic_order": "antiferromagnetic", "kind_of_order_is_decided_in_this_method": false}, "notes_on_the_results": {"notes": ["Electrons: 80 mₑ along a, 140 along c and 290 along b, with a harmonic mean of 130. Their density-of-states mass, with all bands and valleys, is 19.4 mₑ. At the edge's own wavevector, the next band of its spin lies 0.24 eV higher. Among the states within 0.1 eV of the edge, that vertical distance falls to about 0.19 eV.", "Holes: 4.10 mₑ along a, 41.2 along c and 83 along b, with a harmonic mean of 10.7. Their density-of-states mass, with all bands and valleys, is 8.84 mₑ. At the edge's own wavevector, the next band of its spin lies 0.17 eV lower. Among the states within 0.1 eV of the edge, that vertical distance falls to about 0.07 eV.", "The magnetic cell is twice as large as the crystal's primitive cell. That folds the bands, so the next band can be the same one, brought from another wavevector.", "The remaining notes are on the crystal's structure and ground state.", "The crystal's structure is within 0.1 Å of space group Fm-3m.", "The crystal's relaxation began in space group Fm-3m with 10 atoms in the primitive cell, and didn't keep that symmetry.", "The magnetic order is undecided, since the lowest states are too close to rank with confidence."], "on_the_method": {"known_error": "We have no test on magnets or on bands as narrow as its electrons' and holes', whose masses depend strongly on the functional and the U, and whose real carriers often hop as small polarons."}}, "run_times": {"this_property": ["r²SCAN+U single point with band energies, 4 runs (20 atoms, 108 k-points, spin-polarised): from 42 s (bands at 148 k-points) to 1.7 min (bands at 320 k-points) on 16 vCPUs (AMD EPYC), summing to 4.4 min.", "BoltzTraP2, band interpolation and Boltzmann transport (20 atoms, 10 bands, 158 irreducible k-points): 3 s on 4 vCPUs (AMD EPYC).", "Together these used 70 vCPU-minutes."]}}